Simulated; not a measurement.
{"formula": "Cu3P4S3Br3", "space_group": "Pnma", "property": "point defect", "of": {"defect": "F on Br's site", "site": ["Br", "8d", 0.1959, 0.0488, 0.836]}, "method": {"name": "HSE06 supercell at one k-point, with the atoms held where r²SCAN left them after a search in PBEsol, and corrected for its size", "program": "VASP 6.6.1, with our DFT code for the band gap and the permittivities, and pydefect 0.10.1 for the correction"}, "notes": ["An electron that might trap itself beside it wasn't sought.", "The remaining notes are on the crystal's structure and ground state.", "r²SCAN binds monovalent Cu in halides too weakly against divalent Cu and the metal, by 0.3 to 0.5 eV for each Cu atom in our tests against measurement. So it makes the real CuCl, CuBr and CuI unstable, and halides with less Cu too stable.", "r²SCAN puts Cu's and Ag's filled d levels too high, so such a compound's gap is typically 0.6 to 1.1 eV too narrow, and can close."], "caution": "Some of these results are doubtful; see the notes after them.", "values": {"stable_charges": null, "transition_levels": null}, "structure": {"cell": {"a": 18.899, "b": 9.852, "c": 6.611}, "sites": [["Cu", "4c", 0.1335, 0.25, -0.0224], ["Cu", "8d", 0.1843, 0.0172, 0.4688], ["P", "4c", 0.0232, 0.25, 0.8982], ["P", "4c", 0.3508, 0.25, 0.5622], ["P", "8d", 0.1147, 0.6345, 0.3373], ["S", "4c", 0.4415, 0.25, 0.3818], ["S", "8d", 0.0086, 0.5856, 0.2837], ["Br", "4c", 0.1566, 0.25, 0.3414], ["Br", "8d", 0.1959, 0.0488, 0.836]], "relaxed_in": "r²SCAN", "starting_structure": "a calculated one from the Materials Project"}, "ground_state": {"method": "r²SCAN", "program": "our DFT code", "energy_above_hull_meV_per_atom": 14, "magnetic_order": "none"}, "notes_on_the_results": {"notes": ["Charges from +2 to −2 were calculated, in a supercell of 104 atoms whose images lie 11.9 Å apart. There, at one mean-value k-point, away from Γ, VASP relaxed 16 defect structures with PBEsol, and then, with r²SCAN, the best at each charge that the defect held. A relaxation stops, often at its first step in the second functional, once it is predicted to gain under 4 meV more in the first or 8 meV in the second, and that gain is counted. One that runs out of steps may have up to 50 meV left. The size correction (after Kumagai and Oba) uses a static permittivity of 5.8 to 7.4 by axis. Of two sites it is on the one that is lowest at a charge of 0, by 0.08 eV in PBEsol. Its other charges were started only there, and on another site its levels may differ.", "VASP then ran HSE06 on two of the defect's structures and on the perfect cell, with the atoms held. Those are the states that were stable in r²SCAN or might become so, and the hybrid hasn't tested any other charge. The valence-band top is the perfect cell's highest level, moved by r²SCAN's step from its k-point to the true top, and the gap of 2.7 eV is HSE06's by our DFT code.", "Its levels in HSE06 aren't settled, since not every run finished soundly.", "Counting from the valence-band top, the study from r²SCAN's energies, in the same gap, has no level in the gap.", "These further numbers aren't settled. HSE06 has only a state at a charge of 0, and so no level."], "on_the_method": {"known_error": "This sort of defect wasn't checked systematically, but donors' levels deeper than 0.1 eV were 0.3 eV from measured ones on average, and anion vacancies' 0.5 eV."}}, "run_times": {"this_property": ["Our DFT code, r²SCAN single point (52 atoms, 8 k-points): 27 s on 4 vCPUs (AMD EPYC).", "Our DFT code, HSE06 single point with band energies (52 atoms, 4 k-points, bands at 1 k-point): 3.5 min on 32 vCPUs (AMD EPYC).", "Our DFT code, r²SCAN single point with band energies (52 atoms, 30 k-points, bands at 4 k-points): 26 s on 16 vCPUs (AMD EPYC).", "Our DFT code, r²SCAN DFPT Γ-point phonons, permittivity and Born charges with their ground state (52 atoms, 12 k-points, further k-points of its own for the field's response): 5.8 min on 16 vCPUs (AMD EPYC).", "pydefect, finite-size charge corrections, 13 runs: 2 to 3 s each on 4 vCPUs, summing to 27 s.", "Its runs, timed or not, include those on the perfect crystal, and the semilocal search for the defect's structures."]}}